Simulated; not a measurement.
{"formula": "RbNaCoBr4", "space_group": "P2_1/m", "property": "magnetic ordering temperature, exchange couplings and magnons", "method": {"name": "r²SCAN+U+rVV10 (U = 2.3 eV on Co) fit to collinear orders' energies, with a classical Monte Carlo", "program": "The DFT code and UppASD 6.0.2", "known_error": "On oxides and fluorides with a U it was mostly too low, and came within a quarter of the measured ordering temperature for 7 of 9 in our first test but only 1 of 11 in a second, where it gave 0.1 to 2 times the measured one, and it was far too high for a ferromagnetic iodide."}, "notes": ["These values belong to the calculated collinear order, which may well not be the real one, and another order would have others.", "The couplings are from the energies of collinear orders, with the relaxed crystal held. 17 runs were made, in cells of up to 28 atoms. The k-meshes have 12 to 24 points.", "The model leaves out anisotropy, which can hold a collinear order against a small gain.", "The Curie–Weiss temperature is much rougher than an ordering temperature, and can have the wrong sign where couplings compete.", "A coupling's neighbours are the number of such pairs that an atom of its first site has, on average.", "With the same couplings, quantum spins S would have mean-field and Curie–Weiss temperatures (S + 1)/S times as large as these classical ones.", "With a U the couplings and magnons may still be too strong. Classical spins order too low, which can hide that in the temperature.", "The remaining notes are on the crystal's structure and ground state.", "In our tests on five chlorides and bromides, the gap in r²SCAN with a U was up to 1.5 eV too narrow.", "r²SCAN+U+rVV10 can choose the wrong magnetic order, or give one to a crystal that really has none."], "caution": "Some of these results are doubtful; see the notes after them.", "values": {"neel_temperature_K": null, "mean_field_temperature_K": null, "curie_weiss_temperature_K": -6.1, "model_keeps_the_order": false, "magnon_bandwidth_meV": null, "mean_spins_with_what_they_induce_μB": {"Co": 3.0}, "chief_couplings": [{"pair": "Co–Co", "distance_Å": 5.56, "neighbours": 2, "spins": "half opposed", "J_meV": -0.08}, {"pair": "Co–Co", "distance_Å": 6.23, "neighbours": 2, "spins": "half opposed", "J_meV": 0.0}, {"pair": "Co–Co", "distance_Å": 6.77, "neighbours": 2, "spins": "half opposed", "J_meV": -0.12}, {"pair": "Co–Co", "distance_Å": 6.92, "neighbours": 2, "spins": "opposed", "J_meV": -0.04}, {"pair": "Co–Co", "distance_Å": 7.31, "neighbours": 2, "spins": "opposed", "J_meV": -0.5}, {"pair": "Co–Co", "distance_Å": 8.75, "neighbours": 2, "spins": "half opposed", "J_meV": -0.04}, {"pair": "Co–Co", "distance_Å": 9.05, "neighbours": 2, "spins": "parallel", "J_meV": -0.01}]}, "structure": {"cell": {"a": 6.922, "b": 7.305, "c": 9.046, "beta": 107.93}, "sites": [["Rb", "2e", 0.2577, 0.25, 0.4416], ["Na", "2e", 0.2735, 0.25, 0.9437], ["Co", "2e", 0.7201, 0.25, 0.8233], ["Br", "2e", 0.9036, 0.25, 0.6357], ["Br", "2e", 0.9477, 0.25, 0.0825], ["Br", "4f", 0.4866, -0.0046, 0.7784]], "relaxed_in": "r²SCAN+U+rVV10 (U = 2.3 eV on Co)", "starting_structure": "a calculated one from the Alexandria database"}, "ground_state": {"method": "r²SCAN+U+rVV10", "program": "dft", "energy_above_hull_meV_per_atom": 26, "magnetic_order": "antiferromagnetic"}, "notes_on_the_results": {"notes": ["They are fitted to E = −Σ J e·e over pairs of unit vectors, so a positive J favours parallel spins. There are 7 couplings, out to 9.0 Å, which take in those of longer bonds. The fit misses the energies by 0.01 meV per spin, where those energies span 1.3 meV per spin.", "All of one atom's couplings add up to: Co +1.06 meV. In such a sum each counts as positive where it favours this order. In the model, parallel spins lie 1.3 meV per spin above this order, with the structure held.", "Cooled in UppASD, the model ends in a spiral or canted state, 0.02 meV per spin below this order. That gain is 4.1% of the cooled state's energy. In that state the Co–Co pairs at 6.77 Å that are parallel in this order have a mean cosine of −0.09, and the Co–Co pairs at 6.77 Å that are opposed in this order have a mean cosine of −0.03.", "In a classical Monte Carlo (UppASD) the cooled state orders at 1.5 K, against 4.2 K in mean field. Since that state isn't the collinear order that was calculated, neither of its temperatures is given as a value."]}, "run_times": {"this_property": ["r²SCAN+U+rVV10 single point, 15 runs (28 atoms, 12 k-points, spin-polarised): 7 to 33 s each on 16 vCPUs, summing to 5.2 min.", "r²SCAN+U+rVV10 single point, 2 runs (14 atoms, 24 k-points, spin-polarised): 33 to 45 s each on 4 vCPUs (Intel Xeon).", "UppASD, classical Heisenberg Monte Carlo temperature scan with the model's ground state (4 spins and 28 couplings per cell, supercells of some thousands of spins): 2.3 min on 16 vCPUs (AMD EPYC).", "Together these used 2.1 vCPU-hours."]}}